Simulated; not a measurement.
{"formula": "AlCl3", "space_group": "C2/m", "property": "the formation energy and the cohesive energy", "method": {"name": "the RPA on formation and cohesion, starting from the crystal as relaxed in r²SCAN+rVV10", "program": "VASP 6.6.1", "as_run": ["VASP calculated the energy by the RPA, with exact exchange, on r²SCAN's orbitals, for the structure that r²SCAN+rVV10 relaxed, and moved no atom."], "by_quantity": ["formation energy, cohesive energy: RPA"], "in_general": "Exact exchange plus correlation in the random-phase approximation (RPA), on r²SCAN's orbitals, for the relaxed crystal, its elements and most free atoms, without vibrations. It takes metals and magnets. In our tests it missed 41 measured formation enthalpies by 0.05 eV per atom on average, and r²SCAN by 0.07. Twelve light insulators' cohesive energies were 0.1 to 0.4 eV per atom below the measurements in Goldzak et al. (2022). VASP gives the exchange and correlation energies. In a second check, our DFT code repeats them for the crystal and most elements, but no free atom. Our own scripts combine and extrapolate runs with several cutoffs, k-meshes, boxes and frozen cores.", "caveats": ["The error is judged from the changes with the k-mesh and from tests against a second program. The cohesive energy's error also has an allowance for the free atoms, which is largest, and partly a guess, for an open d shell. Both errors leave out the RPA's own error.", "The RPA's orbitals, r²SCAN's and not PBEsol's, were chosen here partly because they matched measured energies and volumes slightly better, in tests that may have included this crystal."]}, "notes": ["VASP calculated the energy by the RPA, with exact exchange, on r²SCAN's orbitals, for the structure that r²SCAN+rVV10 relaxed, and moved no atom.", "The error is judged from the changes with the k-mesh and from tests against a second program. The cohesive energy's error also has an allowance for the free atoms, which is largest, and partly a guess, for an open d shell. Both errors leave out the RPA's own error. Between two forms of one formula the elements cancel, which usually leaves an error of 0.01 to 0.025 eV per atom. The calculations went as far as 27 k-points for AlCl₃."], "structure": {"cell": {"a": 5.924, "b": 10.254, "c": 6.12, "beta": 108.36}, "sites": [["Al", "4g", 0, 0.1665, 0], ["Cl", "4i", 0.2165, 0, 0.2294], ["Cl", "8j", 0.2478, 0.1783, 0.7727]], "relaxed_in": "r²SCAN+rVV10", "starting_structure": "a measured one from the Crystallography Open Database"}, "values": {"formation_energy_by_the_RPA_in_eV_per_atom": -1.83, "cohesive_energy_by_the_RPA_in_eV_per_atom": 3.51}, "notes_on_the_results": {"notes": ["Formation energy by the RPA: −1.83 ± 0.03 eV per atom, from fcc Al (space group Fm-3m) and Cl₂ molecules, whose energies were found beforehand. Solid Al is as r²SCAN+rVV10 relaxed it.", "r²SCAN+rVV10 itself gives a formation energy of −1.856 eV per atom.", "Cohesive energy by the RPA: 3.51 ± 0.05 eV per atom, from free atoms, without zero-point motion. For comparison, it gives 3.22 for fcc Al and 1.16 for Cl₂ molecules, in eV per atom.", "r²SCAN+rVV10 itself gives a cohesive energy of 3.78 eV per atom. On the same structure as the RPA, exact exchange alone gives 2.5 eV per atom."], "on_the_method": {"uncertainty_of_the_calculation": {"formation energy": "0.03 eV per atom", "cohesive energy": "0.05 eV per atom"}}}, "run_times": {"this_calculation": ["Choice of k-meshes: 2 s on 4 vCPUs (AMD EPYC).", "VASP, r²SCAN ground state, 4 runs (8 atoms): from 10 s (3×3×3 k-mesh) to 62 s (6×6×6 k-mesh) on 16 vCPUs (AMD EPYC), summing to 1.9 min.", "VASP, RPA@r²SCAN total energy with its ground state (8 atoms, 2×2×2 k-mesh, 400 eV cutoff, all bands, 267 eV response cutoff): 16 min on 32 vCPUs (AMD EPYC).", "VASP, EXX@r²SCAN energy with its ground state, 2 runs (8 atoms, 2×2×2 k-mesh): 16 to 71 s each on 16 vCPUs.", "VASP, RPA@r²SCAN total energy at reduced cutoffs with its ground state, 2 runs (8 atoms, 320 eV cutoff, bands to 220 eV, 150 eV response cutoff): 3.5 min (2×2×2 k-mesh) and 9.3 min (16 k-points) on 16 vCPUs.", "VASP, RPA@r²SCAN total energy at reduced cutoffs with its ground state (8 atoms, 3×3×3 k-mesh, 320 eV cutoff, bands to 220 eV, 150 eV response cutoff): 8.8 min on 32 vCPUs (AMD EPYC).", "Together these used 17 vCPU-hours."]}}